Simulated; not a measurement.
{"formula": "Ag5SiTe6", "space_group": "C2/m", "property": "relaxed structure and formation energy", "method": {"name": "r²SCAN+rVV10", "program": "dft"}, "notes": ["A learned potential took the relaxation's first steps, and DFT finished it. No distortion of lower symmetry was looked for, except any that an order of spins or orbitals brings, so the crystal may be unstable against one.", "The values with spin–orbit coupling rest on a further run, with no atom moved. All the others leave it out.", "The hull is built from a list of measured and predicted phases of these elements, in the same method. Most of those were relaxed by a learned potential and then loosely by DFT, which in a few left the potential's cell as it was.", "In our tests the cohesive energies of 22 transition metals missed by 0.4 eV per atom on average, and a compound carries its elements' errors in proportion.", "The states at the Fermi level are averaged over about 0.1 eV.", "A label such as Ag1 counts that element's sites, in the structure's order.", "The formation energy is relative to fcc Ag, diamond Si and trigonal Te.", "Our list of phases has no other structure of this formula, so none was compared."], "values": {"formation_energy_eV_per_atom": -0.023, "energy_above_hull_meV_per_atom": 52, "cohesive_energy_eV_per_atom": 3.0, "band_gap_eV": 0.0, "states_at_fermi_level_per_eV_per_atom": 0.44, "unenhanced_sommerfeld_coefficient_mJ_per_K2_per_mol_of_atoms": 1.04, "density_g_per_cm3": 7.58, "volume_Å3_per_atom": 24.34, "magnetic_order": "none", "formation_energy_with_spin_orbit_eV_per_atom": -0.021, "band_gap_with_spin_orbit_eV": 0.0, "states_at_fermi_level_with_spin_orbit_per_eV_per_atom": 0.45, "dimensions_of_bonding": 3, "is_polar": false, "nearest_neighbours_Å": {"Si–Te": 2.75, "Ag–Te": 2.77}, "neighbours": {"Ag1": "6 Te (4 at 2.88 and 2 at 3.10 Å) [AgTe₆ octahedron, angles 85 to 95°]", "Ag2": "6 Te (2 at 2.77, 2 at 2.93 and 2 at 3.11 Å) [AgTe₆ octahedron, uneven bonds, angles 86 to 98°]", "Ag3": "6 Te (2 at 2.83, 2 at 2.84 and 2 at 3.10 Å) [AgTe₆ octahedron, angles 83 to 96°]", "Si": "6 Te (4 at 2.75 and 2 at 2.77 Å) [SiTe₆ octahedron]", "Te1": "1 Si at 2.77 Å and 5 Ag (2 at 2.83, 2 at 2.93 and 1 at 3.10 Å)", "Te2": "1 Si at 2.75 Å and 5 Ag at 2.77 to 3.11 Å"}, "shortest_distances_of_other_pairs_Å": {"Ag–Ag": 3.85}, "lowest_mixture_of_other_formulas": [{"formula": "Ag8SiTe6", "space_group": "Pmn2_1", "share_of_atoms": 0.781, "formation_energy_eV_per_atom": -0.085, "structure_is_from": "Alexandria"}, {"formula": "Te", "share_of_atoms": 0.125}, {"formula": "SiTe2", "space_group": "P2_1/c", "share_of_atoms": 0.094, "formation_energy_eV_per_atom": -0.082, "structure_is_by_analogy": true}], "energy_above_that_mixture_meV_per_atom": 52}, "structure": {"cell": {"a": 7.133, "b": 12.267, "c": 7.133, "beta": 110.57}, "sites": [["Ag", "2a", 0, 0, 0], ["Ag", "4g", 0, 0.3431, 0], ["Ag", "4h", 0, 0.1729, 0.5], ["Si", "2d", 0, 0.5, 0.5], ["Te", "4i", 0.2432, 0, 0.7144], ["Te", "8j", 0.2248, 0.3418, 0.7532]], "relaxed_in": "r²SCAN+rVV10", "before_relaxation": {"source": "a calculated one from the Alexandria database", "space_group": "C2/m", "cell": {"a": 7.248, "b": 12.402, "c": 7.266, "beta": 111.09}, "sites": [["Ag", "2a", 0, 0, 0], ["Ag", "4g", 0, 0.3452, 0], ["Ag", "4h", 0, 0.1751, 0.5], ["Si", "2d", 0, 0.5, 0.5], ["Te", "4i", 0.2369, 0, 0.7058], ["Te", "8j", 0.218, 0.3434, 0.7556]]}}, "notes_on_the_results": {"notes": ["Through their 6 Te, Ag1 and Ag2 each share edges with 10 Ag and 2 Si, and corners with 4 Ag (Ag–Te–Ag 170 to 175°) and 2 Si. Through its 6 Te, Ag3 shares edges with 9 Ag and 3 Si, and corners with 6 Ag (Ag–Te–Ag 170 to 175°). Through its 6 Te, Si shares edges with 12 Ag, and corners with 6 Ag.", "No lower state came from starting with parallel spins. The first, coarse run had moments, which died in the relaxation."], "on_the_method": {"known_error": "On compounds with a large volume per atom in our tests, it missed measured formation enthalpies by 0.06 eV per atom and volumes by 1.7% on average. Its competing phases and elements may have used any of our builds. Put on one zero, their energies agreed within 0.13 meV per atom in nine of ten, but about one magnetic run in fifty ended in another state."}}, "run_times": {"relaxation_and_ground_state": ["The learned potential PET-MAD, first guess at the structure, which DFT may not use (12 atoms): 11 s on 4 vCPUs (AMD EPYC).", "r²SCAN+rVV10 single point (12 atoms, 32 k-points, spin-polarised): 20 s on 4 vCPUs (Intel Xeon).", "r²SCAN+rVV10 single point, 4 runs (12 atoms): from 7 s (5×5×5 k-mesh, light settings) to 15 s (288 k-points) on 16 vCPUs (AMD EPYC), summing to 42 s.", "r²SCAN+rVV10 relaxation, 2 runs (12 atoms, 135 k-points, spin-polarised, 7 steps): 31 to 38 s each on 16 vCPUs (AMD EPYC).", "r²SCAN+rVV10 single point with band energies (12 atoms, 180 k-points, bands at 230 k-points): 20 s on 16 vCPUs (AMD EPYC).", "r²SCAN+rVV10 single point with density of states (12 atoms, 4×4×4 k-mesh, 8×8×8 k-mesh for the density of states): 11 s on 16 vCPUs (AMD EPYC).", "r²SCAN+rVV10+SOC single point with density of states (12 atoms, 4×4×4 k-mesh, 8×8×8 k-mesh for the density of states): 38 s on 16 vCPUs (AMD EPYC).", "Together these used 50 vCPU-minutes."]}}